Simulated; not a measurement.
{"formula": "NaSnP", "space_group": "P6_3mc", "property": "electric field gradients and quadrupole couplings", "method": {"name": "r²SCAN+rVV10", "program": "dft", "known_error": "In our tests on 74 crystals, 83 quadrupole couplings of various elements lay typically 10% from the measured ones, and within 25% four times in five, though small ones can be far off."}, "notes": ["The gradients are for atoms at rest. Vzz is the tensor's principal value of largest size.", "Spin–orbit coupling is left out, which can move the gradients at and beside Sn. In our tests it moved some heavy elements' by next to nothing, and Bi's in Bi₂Se₃ by over half."], "caution": "The crystal's structure or ground state is in some doubt; see the notes after the results.", "values": {"sites": {"Na": {"Vzz_1e21_V_per_m2": 0.0}, "Sn": {"Vzz_1e21_V_per_m2": -17.3, "asymmetry": 0.0}, "P": {"Vzz_1e21_V_per_m2": -2.39, "asymmetry": 0.0}}}, "structure": {"cell": {"a": 3.887, "c": 11.529}, "sites": [["Na", "2b", "1/3", "2/3", 0], ["Sn", "2a", 0, 0, 0.2215], ["P", "2b", "1/3", "2/3", 0.3353]], "relaxed_in": "r²SCAN+rVV10", "starting_structure": "a calculated one from the Materials Project"}, "ground_state": {"method": "r²SCAN+rVV10", "program": "dft", "energy_above_hull_meV_per_atom": 0, "magnetic_order": "none"}, "notes_on_the_results": {"notes": ["At Na, Vzz is under 0.005 in size, and is counted as zero.", "The remaining notes are on the crystal's structure and ground state.", "At its size, the gap in r²SCAN+rVV10 is typically 20 to 40% too narrow, by our tests, and can be under half the real one."]}, "run_times": {"this_property": ["r²SCAN+rVV10 single point with electric field gradients (6 atoms, 400 k-points): 9 s on 4 vCPUs (AMD EPYC)."]}}